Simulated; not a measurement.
{"material": "amorphous SiO₂/largely crystalline HfO₂ with an oxide layer of 50% Po and 50% Th", "family": "dipole layers between amorphous silica and largely crystalline hafnia", "design": {"dopant": "Th", "codopant": "Po", "share": 50}, "added_cations_1e14_per_cm2": {"Po": 3.63, "Th": 3.63}, "method": "Learned potentials made this structure. NEP89 quenched the two films, and PET-MAD relaxed them, and then, with every mass set to 25 u, melted the middle of the stack at 5000 K, held it at 3200 K for 4.5 ps, cooled it to 1400 K in 9 ps and then to 100 K, and relaxed it. r²SCAN at 500 eV (PAW, Γ point, dipole correction) then relaxed it for up to 12 steps, towards 0.12 eV/Å. Atoms tagged 0 stayed where the potentials put them, and those tagged 2 moved as one body. The undoped stacks' and crystalline oxides' values were calculated beforehand in the DFT code, with the same PAW files. A threshold shift is the vacuum step of a blank, which is the same stack with a layer of HfO₂, less this stack's.", "check_against_measurements": "This method missed its check: for six elements, differences between mean shifts were 0.32 V off, where 0.25 was allowed and predicting no change gives 0.44. That supports a large change's direction, and not its size. The other quantities are unchecked. No measured shift was compared for Po. No measured shift was compared for Th.", "limits": "There is no silicon channel, gate metal or fixed charge, and the layer was put at the interface by hand. The potentials have no explicit long-range electrostatics. PET-MAD's energies favour large dipoles more than r²SCAN's do, so it probably exaggerates differences between layers. The slab's free faces can set its gap. The melt's height is fixed by an assumed volume for each oxide, which the added thickness mostly repeats.", "note": "This is one small glass. Its step scatters from glass to glass by 0.6 to 1.2 V, depending on the layer, so only the mean of many is a prediction. A state's shares are as the DFT code divides it among the atoms, and another division would give other shares.", "zero_of_the_shifts": "The blank only adds HfO₂ to HfO₂, which should shift nothing, yet its vacuum step lies 0.26 ± 0.05 V from that of the stack with no layer, for an unknown cause. So the zero of these shifts is unsure by about that much, and those from the blank were mostly more negative than the measured ones.", "threshold_shift_of_all_cells_V": {"mean": -0.834, "standard_error": 0.07, "cells": 127, "mean_from_the_stack_with_no_layer": -0.569}, "r2SCAN": {"vacuum_step_hafnia_less_silica_eV": -0.492, "slab_gap_eV": 2.612, "highest_filled_state_shares": {"O": 0.95, "Si": 0.0, "Hf": 0.05, "Th": 0.0, "Po": 0.0}, "lowest_empty_state_shares": {"O": 0.46, "Si": 0.01, "Hf": 0.03, "Th": 0.05, "Po": 0.45}, "threshold_shift_V": -0.738, "largest_force_left_eV_per_angstrom": 0.109, "dopants": {"Po": {"effective_coordination_number": 3.9, "oxygen_bond_angstrom": 2.105, "share_of_its_oxygens_on_Si": 0.36, "share_of_its_oxygens_on_Hf": 0.43}, "Th": {"effective_coordination_number": 6.37, "oxygen_bond_angstrom": 2.375, "share_of_its_oxygens_on_Si": 0.29, "share_of_its_oxygens_on_Hf": 0.62}}, "Si_O_Si_bridges": 41, "oxygens_on_one_Si": 14, "O_O_bonds": 0}, "structure_from_the_learned_potentials": {"cell_angstrom": [10.5, 10.5, 30.0], "elements": "O Si O O Si Si O O O O O Si O Si O Si O O Si O O O O Si Si O Si O Si O Si O O O Si Si O O Si O O O Si O Si O Si Si Si O O O Si Si O O O Si O O O O O O O Si O O O O O O O O O Hf Hf O O O O O O O O Hf O O O O O O O Hf O O O O O O Hf Hf O O O O Hf O Hf Hf O O O Hf Hf O O O O Hf O O O Hf O Hf O O O Hf Hf Hf O Hf O Hf O Hf Hf Hf Hf O O Hf Th O O O O O Th O O O Th O O O O Po O O Po Po Th Po O O", "tags": "100000110010011000101101101111001010101110010001001100001110001000001010212211122222122112221212211112211111122111121221112122222222221111221111111111111111111111111111", "positions_angstrom": [[8.368, 9.328, 9.88], [5.124, 1.172, 6.494], [5.323, 3.706, 8.832], [8.865, 1.651, 6.197], [7.66, 2.62, 6.716], [10.136, 1.412, 7.167], [5.657, 9.724, 17.746], [3.814, 0.378, 10.713], [8.237, 4.099, 6.464], [4.528, 6.225, 8.838], [0.144, 8.424, 12.486], [8.641, 9.618, 8.324], [7.549, 8.554, 5.473], [4.186, 3.105, 13.598], [2.898, 2.852, 12.51], [0.167, 6.698, 8.858], [8.772, 8.165, 7.622], [3.753, 8.69, 9.299], [2.888, 10.028, 9.709], [9.89, 0.076, 8.046], [9.345, 1.278, 10.409], [1.332, 0.248, 13.064], [0.75, 8.021, 8.062], [9.764, 7.19, 11.889], [1.409, 9.401, 12.162], [2.434, 0.303, 8.358], [7.323, 8.634, 10.903], [8.196, 7.587, 11.796], [2.215, 3.718, 11.28], [3.302, 4.325, 10.248], [5.025, 7.752, 8.883], [9.002, 6.321, 5.654], [6.561, 1.935, 10.535], [10.246, 2.674, 8.196], [8.108, 2.155, 11.114], [6.013, 2.256, 9.029], [3.633, 7.676, 16.59], [3.163, 4.462, 7.435], [10.086, 2.649, 9.846], [1.607, 4.989, 12.141], [6.644, 9.712, 11.887], [3.552, 1.296, 6.114], [1.809, 5.321, 7.133], [1.074, 2.935, 10.448], [9.44, 5.14, 6.682], [1.423, 5.681, 8.686], [2.34, 0.419, 6.748], [0.416, 4.744, 13.278], [8.935, 7.883, 6.014], [7.305, 10.165, 7.6], [1.523, 9.641, 10.547], [10.472, 3.153, 13.056], [4.047, 4.688, 8.827], [1.264, 8.144, 6.513], [5.156, 1.198, 8.132], [0.493, 4.634, 6.412], [6.157, 7.864, 10.051], [7.132, 1.407, 19.836], [8.065, 1.917, 12.699], [9.471, 5.82, 8.16], [0.996, 1.225, 6.342], [10.416, 8.448, 5.609], [9.86, 5.903, 12.89], [2.024, 6.709, 6.266], [6.22, 2.295, 6.004], [6.49, 9.203, 6.551], [7.465, 2.416, 8.32], [5.609, 8.139, 7.407], [10.332, 6.925, 10.398], [2.268, 9.375, 6.226], [8.874, 3.559, 10.556], [5.518, 10.246, 5.817], [4.471, 5.162, 24.477], [7.069, 1.643, 18.203], [6.955, 10.41, 22.71], [8.43, 3.411, 24.097], [8.844, 1.938, 16.957], [5.355, 7.038, 18.726], [5.214, 7.815, 13.619], [1.705, 3.408, 22.711], [4.473, 8.66, 24.474], [6.952, 3.412, 22.714], [9.678, 3.419, 22.509], [4.473, 1.66, 24.474], [9.613, 6.334, 16.013], [5.84, 5.162, 23.004], [4.43, 10.413, 22.517], [3.054, 2.338, 19.358], [8.329, 2.241, 20.451], [1.705, 6.907, 22.713], [2.031, 1.656, 24.524], [9.725, 1.663, 24.463], [7.594, 7.112, 20.162], [0.592, 5.158, 22.996], [5.773, 1.806, 20.652], [7.285, 8.662, 24.525], [2.03, 5.155, 24.526], [7.653, 10.379, 20.078], [1.982, 5.318, 17.308], [7.484, 7.478, 17.516], [9.438, 8.058, 16.94], [0.595, 8.657, 22.994], [4.427, 6.913, 22.519], [5.652, 5.179, 20.761], [7.23, 1.553, 15.652], [0.525, 2.518, 16.582], [6.814, 8.682, 19.236], [5.244, 10.308, 15.037], [2.37, 8.987, 17.851], [0.595, 1.657, 22.993], [7.286, 1.66, 24.524], [0.149, 8.574, 20.933], [8.601, 4.898, 19.831], [9.94, 10.324, 20.19], [0.031, 4.791, 16.772], [2.031, 8.659, 24.525], [0.455, 1.652, 20.744], [6.954, 6.91, 22.715], [1.708, 10.408, 22.708], [4.384, 6.875, 20.419], [5.729, 5.906, 16.187], [5.501, 8.564, 20.82], [9.724, 5.163, 24.47], [9.843, 3.472, 20.425], [9.725, 8.659, 24.465], [8.431, 6.909, 24.098], [4.425, 3.416, 22.519], [9.678, 6.912, 22.509], [7.283, 5.16, 24.527], [3.176, 3.407, 24.103], [8.432, 10.409, 24.095], [5.842, 1.66, 23.003], [9.681, 10.411, 22.509], [3.178, 10.407, 24.1], [2.633, 7.473, 19.349], [4.458, 3.416, 20.24], [0.403, 5.325, 20.898], [9.506, 6.951, 20.305], [3.177, 6.907, 24.103], [5.843, 8.661, 23.002], [1.45, 1.627, 18.489], [9.662, 1.12, 15.037], [3.192, 5.062, 20.361], [1.656, 5.614, 19.267], [6.876, 5.325, 18.454], [3.784, 2.693, 15.141], [10.39, 6.45, 18.49], [9.822, 1.05, 18.419], [2.696, 6.599, 14.276], [8.708, 3.878, 17.162], [4.666, 10.376, 12.692], [9.144, 8.779, 18.913], [5.283, 3.688, 18.422], [5.215, 1.974, 13.108], [5.037, 1.282, 16.803], [4.542, 4.703, 13.56], [2.896, 0.456, 17.278], [1.336, 10.192, 19.178], [0.819, 8.738, 16.807], [3.633, 5.643, 15.929], [0.631, 3.709, 18.828], [2.867, 8.715, 12.545], [3.867, 6.666, 12.669], [1.013, 1.966, 14.436], [5.918, 8.193, 15.971], [7.929, 0.363, 14.133], [0.859, 4.581, 14.838], [8.24, 9.191, 15.67]]}, "structure_after_r2SCAN": {"cell_angstrom": [10.5, 10.5, 30.0], "elements": "O Si O O Si Si O O O O O Si O Si O Si O O Si O O O O Si Si O Si O Si O Si O O O Si Si O O Si O O O Si O Si O Si Si Si O O O Si Si O O O Si O O O O O O O Si O O O O O O O O O Hf Hf O O O O O O O O Hf O O O O O O O Hf O O O O O O Hf Hf O O O O Hf O Hf Hf O O O Hf Hf O O O O Hf O O O Hf O Hf O O O Hf Hf Hf O Hf O Hf O Hf Hf Hf Hf O O Hf Th O O O O O Th O O O Th O O O O Po O O Po Po Th Po O O", "tags": "100000110010011000101101101111001010101110010001001100001110001000001010212211122222122112221212211112211111122111121221112122222222221111221111111111111111111111111111", "positions_angstrom": [[8.354, 9.362, 9.877], [5.124, 1.172, 6.494], [5.323, 3.706, 8.832], [8.865, 1.651, 6.197], [7.66, 2.62, 6.716], [10.136, 1.412, 7.167], [5.646, 9.982, 17.51], [3.797, 0.451, 10.626], [8.237, 4.099, 6.464], [4.528, 6.225, 8.838], [0.12, 8.511, 12.452], [8.641, 9.618, 8.324], [7.549, 8.554, 5.473], [4.184, 3.25, 13.467], [2.831, 2.927, 12.48], [0.167, 6.698, 8.858], [8.772, 8.165, 7.622], [3.753, 8.69, 9.299], [2.877, 10.029, 9.69], [9.89, 0.076, 8.046], [9.325, 1.342, 10.448], [1.431, 0.3, 13.011], [0.75, 8.021, 8.062], [9.728, 7.284, 11.86], [1.399, 9.456, 12.103], [2.434, 0.303, 8.358], [7.287, 8.708, 10.902], [8.161, 7.679, 11.808], [2.176, 3.775, 11.231], [3.305, 4.341, 10.231], [5.025, 7.752, 8.883], [9.002, 6.321, 5.654], [6.556, 1.973, 10.528], [10.246, 2.674, 8.196], [8.09, 2.271, 11.095], [6.013, 2.256, 9.029], [3.586, 7.905, 16.323], [3.163, 4.462, 7.435], [10.068, 2.683, 9.833], [1.565, 5.081, 12.007], [6.612, 9.828, 11.835], [3.552, 1.296, 6.114], [1.809, 5.321, 7.133], [1.06, 2.959, 10.413], [9.44, 5.14, 6.682], [1.423, 5.681, 8.686], [2.34, 0.419, 6.748], [0.413, 4.849, 13.178], [8.935, 7.883, 6.014], [7.305, 10.165, 7.6], [1.487, 9.686, 10.487], [10.471, 3.259, 13.015], [4.047, 4.688, 8.827], [1.264, 8.144, 6.513], [5.156, 1.198, 8.132], [0.493, 4.634, 6.412], [6.135, 7.894, 10.065], [7.133, 1.669, 19.616], [8.028, 2.144, 12.677], [9.471, 5.82, 8.16], [0.996, 1.225, 6.342], [10.416, 8.448, 5.609], [9.826, 5.977, 12.812], [2.024, 6.709, 6.266], [6.22, 2.295, 6.004], [6.49, 9.203, 6.551], [7.465, 2.416, 8.32], [5.609, 8.139, 7.407], [10.296, 6.992, 10.372], [2.268, 9.375, 6.226], [8.863, 3.637, 10.471], [5.518, 10.246, 5.817], [4.453, 5.446, 24.18], [7.07, 1.92, 17.994], [6.937, 10.695, 22.412], [8.412, 3.696, 23.799], [8.814, 2.175, 16.739], [5.345, 7.308, 18.413], [5.216, 7.912, 13.451], [1.687, 3.692, 22.414], [4.455, 8.944, 24.177], [6.934, 3.696, 22.417], [9.659, 3.704, 22.212], [4.455, 1.945, 24.177], [9.631, 6.552, 15.741], [5.822, 5.446, 22.707], [4.412, 10.697, 22.22], [3.101, 2.556, 19.022], [8.326, 2.502, 20.23], [1.687, 7.192, 22.416], [2.013, 1.94, 24.227], [9.707, 1.948, 24.166], [7.561, 7.354, 19.9], [0.574, 5.443, 22.699], [5.757, 2.077, 20.386], [7.267, 8.947, 24.228], [2.012, 5.44, 24.229], [7.638, 10.638, 19.83], [1.987, 5.58, 17.086], [7.5, 7.662, 17.259], [9.444, 8.256, 16.696], [0.577, 8.941, 22.696], [4.408, 7.198, 22.221], [5.641, 5.441, 20.428], [7.178, 1.784, 15.482], [0.513, 2.719, 16.366], [6.821, 8.939, 18.98], [5.324, 10.486, 14.824], [2.335, 9.258, 17.563], [0.577, 1.942, 22.696], [7.268, 1.944, 24.227], [0.135, 8.835, 20.633], [8.611, 5.168, 19.537], [9.913, 10.579, 19.935], [0.028, 5.03, 16.552], [2.013, 8.944, 24.227], [0.473, 1.924, 20.419], [6.936, 7.195, 22.417], [1.69, 10.693, 22.41], [4.386, 7.159, 20.12], [5.686, 6.08, 15.954], [5.485, 8.843, 20.519], [9.706, 5.448, 24.173], [9.831, 3.748, 20.148], [9.707, 8.944, 24.168], [8.413, 7.194, 23.8], [4.407, 3.701, 22.222], [9.66, 7.196, 22.211], [7.265, 5.445, 24.23], [3.158, 3.691, 23.806], [8.413, 10.694, 23.797], [5.824, 1.945, 22.705], [9.663, 10.696, 22.211], [3.159, 10.692, 23.803], [2.636, 7.751, 19.072], [4.433, 3.687, 19.967], [0.388, 5.603, 20.613], [9.468, 7.216, 20.044], [3.159, 7.191, 23.806], [5.825, 8.946, 22.705], [1.424, 1.881, 18.28], [9.631, 1.228, 14.891], [3.18, 5.322, 20.064], [1.643, 5.929, 19.026], [6.854, 5.547, 18.183], [3.791, 2.907, 15.024], [10.377, 6.745, 18.209], [9.78, 1.303, 18.188], [2.689, 6.714, 14.057], [8.703, 4.116, 16.899], [4.586, 10.492, 12.619], [9.098, 9.038, 18.646], [5.249, 3.904, 18.13], [5.193, 2.108, 12.986], [5.009, 1.554, 16.676], [4.538, 4.829, 13.305], [2.863, 0.684, 16.973], [1.306, 10.431, 18.895], [0.793, 9.017, 16.5], [3.605, 5.858, 15.733], [0.637, 3.982, 18.565], [2.87, 8.761, 12.392], [3.887, 6.777, 12.499], [0.979, 2.039, 14.339], [5.888, 8.366, 15.787], [7.821, 0.537, 14.029], [0.932, 4.771, 14.703], [8.188, 9.371, 15.432]]}, "run_times": ["melt and quench of 2 cells with the learned potential PET-MAD, 64 runs (168 atoms): 4,283 to 6,099 s each on 4 vCPUs (AMD EPYC).", "r²SCAN relaxation, 128 runs (168 atoms): 510 to 3,477 s each on 16 vCPUs (AMD EPYC, Intel Xeon).", "HSE06 single point, 4 runs (168 atoms): 760 to 1,526 s each on 16 vCPUs (AMD EPYC, Intel Xeon)."]}